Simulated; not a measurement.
{"formula": "Ti3PtC", "space_group": "Imma", "property": "plasma frequency and Fermi velocity", "method": {"name": "r²SCAN", "program": "The DFT code and BoltzTraP2 26.3.1", "known_error": "In our tests on 28 metals, its plasma frequencies missed the measured ones by 13% in the median and were mostly too high, most of all in the magnets Fe and FeSn, at 1.7 and 2.6 times the measured."}, "notes": ["BoltzTraP2 interpolated the bands from 216 irreducible k-points. The sums over the Fermi surface are at 300 K, without spin–orbit coupling. The plasma frequency is Drude's, unscreened. All electrons are taken to have one mean free path λ, which isn't calculated. Correlations that make electrons heavier are left out."], "values": {"plasma_frequency_eV": 2.67, "rms_fermi_velocity_1e5_m_per_s": 3.5, "resistivity_times_mean_free_path_1e-16_ohm_m2": 25.3, "lowest_plasma_frequency_eV": 2.39, "highest_plasma_frequency_eV": 2.82, "resistivity_times_mean_free_path_along_best_axis_1e-16_ohm_m2": 22.6, "resistivity_times_mean_free_path_along_worst_axis_1e-16_ohm_m2": 32.5}, "structure": {"cell": {"a": 5.877, "b": 8.231, "c": 5.862}, "sites": [["Ti", "4e", 0, 0.25, 0.0803], ["Ti", "8g", 0.25, 0.544, 0.25], ["Pt", "4e", 0, 0.25, 0.5086], ["C", "4a", 0, 0, 0]], "relaxed_in": "r²SCAN", "starting_structure": "a calculated one from the Open Quantum Materials Database"}, "ground_state": {"method": "r²SCAN", "program": "dft", "energy_above_hull_meV_per_atom": 0, "magnetic_order": "none"}, "notes_on_the_results": {"notes": ["The plasma frequency is 2.82 eV along b, 2.79 along c and 2.39 along a, with a root mean square of 2.67. On their own k-mesh, these sums have 0.32 states per eV and atom at the Fermi level.", "The resistivity times λ is 22.6 × 10⁻¹⁶ Ω m² along c, 22.9 along b and 32.5 along a, with a harmonic mean of 25.3."]}, "run_times": {"this_property": ["r²SCAN single point with band energies (10 atoms, 300 k-points, bands at 95 k-points): 27 s on 4 vCPUs (Intel Xeon).", "r²SCAN single point with band energies, 2 runs (10 atoms, 300 k-points): 13 s (bands at 216 k-points) and 16 s (bands at 320 k-points) on 16 vCPUs (Intel Xeon).", "BoltzTraP2, band interpolation and Boltzmann transport, 2 runs (10 atoms): 4 s (7 bands, 95 irreducible k-points) and 4 s (8 bands, 216 irreducible k-points) on 4 vCPUs (Intel Xeon).", "Together these used 10 vCPU-minutes."]}}